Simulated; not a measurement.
{"formula": "Bi5O7I", "space_group": "C2/m", "property": "infrared spectrum", "method": {"name": "r²SCAN+rVV10, from the harmonic vibrations at Γ and the Born charges, with the response to a field in r²SCAN", "program": "dft", "known_error": "In our tests of r²SCAN on 200 measured infrared and Raman lines of 41 crystals, half of the frequencies were within 1.6% and nine in ten within 7%, soft ones worst, but no intensity was compared with a measurement."}, "notes": ["By symmetry, the optical modes are 26Ag + 13Bg, seen in Raman spectra alone; and 12Au + 24Bu, seen in infrared spectra alone.", "Only a few kinds of bond are examined in naming a mode's motion, so it may also stretch others.", "The lines are at their harmonic, transverse frequencies, and a negative one is imaginary. Stability away from Γ wasn't calculated. Intensities are areas, averaged over directions and for a mole of the formula as it's written. A relative one has the largest as 100, and is null where symmetry forbids the line. Brackets give the direction of the field that is absorbed. Only the main shares of the kinetic energy are given.", "The values leave out spin–orbit coupling.", "The remaining notes are on the crystal's structure and ground state.", "Without spin–orbit coupling, a wide gap in r²SCAN+rVV10 of an oxide of Bi is typically within about 10% of the measured edge of absorption.", "With spin–orbit coupling a gap in r²SCAN+rVV10 is usually too narrow, so it needn't be nearer the real one than the gap without."], "caution": "Some of these results are doubtful; see the notes after them.", "values": {"infrared_active_lines": 36, "strongest_line_cm-1": null, "as_calculated_for_the_unstable_structure": {"strongest_line_cm-1": 256, "its_intensity_km_per_mol": 1983, "total_intensity_km_per_mol": 12283, "highest_polar_longitudinal_frequency_cm-1": 624, "lines": [{"frequency_cm-1": -35, "symmetry": "Bg", "relative_intensity": null, "raman_active": true, "kinetic_energy": "Bi 95%"}, {"frequency_cm-1": -32, "symmetry": "Au (∥ b)", "relative_intensity": 10, "raman_active": false, "kinetic_energy": "Bi 93%"}, {"frequency_cm-1": -32, "symmetry": "Bu (⊥ b)", "relative_intensity": 3, "raman_active": false, "kinetic_energy": "O 77%, Bi 23%"}, {"frequency_cm-1": 26, "symmetry": "Ag", "relative_intensity": null, "raman_active": true, "kinetic_energy": "Bi 83%"}, {"frequency_cm-1": 36, "symmetry": "Bg", "relative_intensity": null, "raman_active": true, "kinetic_energy": "Bi 85%"}, {"frequency_cm-1": 39, "symmetry": "Au (∥ b)", "relative_intensity": 3, "raman_active": false, "kinetic_energy": "Bi 90%"}, {"frequency_cm-1": 42, "symmetry": "Bu (⊥ b)", "relative_intensity": 0, "raman_active": false, "kinetic_energy": "Bi 49%, I 45%"}, {"frequency_cm-1": 50, "symmetry": "Ag", "relative_intensity": null, "raman_active": true, "kinetic_energy": "Bi 52%, I 43%"}, {"frequency_cm-1": 50, "symmetry": "Bg", "relative_intensity": null, "raman_active": true, "kinetic_energy": "Bi 75%, I 22%"}, {"frequency_cm-1": 52, "symmetry": "Au (∥ b)", "relative_intensity": 2, "raman_active": false, "kinetic_energy": "I 83%, Bi 16%"}, {"frequency_cm-1": 52, "symmetry": "Bg", "relative_intensity": null, "raman_active": true, "kinetic_energy": "I 65%, Bi 34%"}, {"frequency_cm-1": 53, "symmetry": "Ag", "relative_intensity": null, "raman_active": true, "kinetic_energy": "I 53%, Bi 40%"}, {"frequency_cm-1": 54, "symmetry": "Bu (⊥ b)", "relative_intensity": 5, "raman_active": false, "kinetic_energy": "I 51%, Bi 47%"}, {"frequency_cm-1": 56, "symmetry": "Ag", "relative_intensity": null, "raman_active": true, "kinetic_energy": "Bi 52%, I 44%"}, {"frequency_cm-1": 60, "symmetry": "Bu (⊥ b)", "relative_intensity": 3, "raman_active": false, "kinetic_energy": "Bi 52%, I 46%"}, {"frequency_cm-1": 61, "symmetry": "Ag", "relative_intensity": null, "raman_active": true, "kinetic_energy": "Bi 89%"}, {"frequency_cm-1": 66, "symmetry": "Ag", "relative_intensity": null, "raman_active": true, "kinetic_energy": "Bi 54%, I 43%"}, {"frequency_cm-1": 67, "symmetry": "Bg", "relative_intensity": null, "raman_active": true, "kinetic_energy": "Bi 91%"}, {"frequency_cm-1": 67, "symmetry": "Bu (⊥ b)", "relative_intensity": 1, "raman_active": false, "kinetic_energy": "Bi 65%, I 33%"}, {"frequency_cm-1": 75, "symmetry": "Au (∥ b)", "relative_intensity": 3, "raman_active": false, "kinetic_energy": "Bi 96%"}, {"frequency_cm-1": 76, "symmetry": "Bu (⊥ b)", "relative_intensity": 0, "raman_active": false, "kinetic_energy": "Bi 87%"}, {"frequency_cm-1": 80, "symmetry": "Bg", "relative_intensity": null, "raman_active": true, "kinetic_energy": "Bi 97%"}, {"frequency_cm-1": 83, "symmetry": "Au (∥ b)", "relative_intensity": 0, "raman_active": false, "kinetic_energy": "Bi 99%"}, {"frequency_cm-1": 84, "symmetry": "Ag", "relative_intensity": null, "raman_active": true, "kinetic_energy": "Bi 93%"}, {"frequency_cm-1": 101, "symmetry": "Ag", "relative_intensity": null, "raman_active": true, "kinetic_energy": "Bi 85%"}, {"frequency_cm-1": 106, "symmetry": "Bu (⊥ b)", "relative_intensity": 0, "raman_active": false, "kinetic_energy": "Bi 84%, O 16%"}, {"frequency_cm-1": 112, "symmetry": "Bu (⊥ b)", "relative_intensity": 2, "raman_active": false, "kinetic_energy": "Bi 77%, O 20%"}, {"frequency_cm-1": 114, "symmetry": "Ag", "relative_intensity": null, "raman_active": true, "kinetic_energy": "Bi 51%, O 49%"}, {"frequency_cm-1": 121, "symmetry": "Ag", "relative_intensity": null, "raman_active": true, "kinetic_energy": "Bi 83%, O 17%"}, {"frequency_cm-1": 136, "symmetry": "Ag", "relative_intensity": null, "raman_active": true, "kinetic_energy": "Bi 67%, O 33%"}, {"frequency_cm-1": 137, "symmetry": "Bu (⊥ b)", "relative_intensity": 0, "raman_active": false, "kinetic_energy": "Bi 93%"}, {"frequency_cm-1": 143, "symmetry": "Bu (⊥ b)", "relative_intensity": 5, "raman_active": false, "kinetic_energy": "Bi 68%, O 32%"}, {"frequency_cm-1": 150, "symmetry": "Bu (⊥ b)", "relative_intensity": 0, "raman_active": false, "kinetic_energy": "Bi 84%, O 16%"}, {"frequency_cm-1": 154, "symmetry": "Ag", "relative_intensity": null, "raman_active": true, "kinetic_energy": "Bi 74%, O 26%"}, {"frequency_cm-1": 158, "symmetry": "Ag", "relative_intensity": null, "raman_active": true, "kinetic_energy": "Bi 71%, O 29%"}, {"frequency_cm-1": 160, "symmetry": "Au (∥ b)", "relative_intensity": 89, "raman_active": false, "kinetic_energy": "O 90%"}, {"frequency_cm-1": 180, "symmetry": "Ag", "relative_intensity": null, "raman_active": true, "kinetic_energy": "O 51%, Bi 49%"}, {"frequency_cm-1": 183, "symmetry": "Bg", "relative_intensity": null, "raman_active": true, "kinetic_energy": "O 95%"}, {"frequency_cm-1": 188, "symmetry": "Bu (⊥ b)", "relative_intensity": 2, "raman_active": false, "kinetic_energy": "O 62%, Bi 38%"}, {"frequency_cm-1": 201, "symmetry": "Bg", "relative_intensity": null, "raman_active": true, "kinetic_energy": "O 91%"}, {"frequency_cm-1": 205, "symmetry": "Au (∥ b)", "relative_intensity": 31, "raman_active": false, "kinetic_energy": "O 94%"}, {"frequency_cm-1": 212, "symmetry": "Ag", "relative_intensity": null, "raman_active": true, "kinetic_energy": "O 91%"}, {"frequency_cm-1": 214, "symmetry": "Bu (⊥ b)", "relative_intensity": 16, "raman_active": false, "kinetic_energy": "O 76%, Bi 24%"}, {"frequency_cm-1": 256, "symmetry": "Au (∥ b)", "relative_intensity": 100, "raman_active": false, "kinetic_energy": "O 97%", "motion": "stretches Bi–O"}, {"frequency_cm-1": 266, "symmetry": "Bu (⊥ b)", "relative_intensity": 48, "raman_active": false, "kinetic_energy": "O 91%"}, {"frequency_cm-1": 279, "symmetry": "Bg", "relative_intensity": null, "raman_active": true, "kinetic_energy": "O 95%", "motion": "stretches Bi–O"}, {"frequency_cm-1": 282, "symmetry": "Ag", "relative_intensity": null, "raman_active": true, "kinetic_energy": "O 94%"}, {"frequency_cm-1": 285, "symmetry": "Bg", "relative_intensity": null, "raman_active": true, "kinetic_energy": "O 96%", "motion": "stretches Bi–O"}, {"frequency_cm-1": 290, "symmetry": "Bu (⊥ b)", "relative_intensity": 12, "raman_active": false, "kinetic_energy": "O 95%"}, {"frequency_cm-1": 291, "symmetry": "Au (∥ b)", "relative_intensity": 0, "raman_active": false, "kinetic_energy": "O 96%", "motion": "stretches Bi–O"}, {"frequency_cm-1": 307, "symmetry": "Ag", "relative_intensity": null, "raman_active": true, "kinetic_energy": "O 93%"}, {"frequency_cm-1": 330, "symmetry": "Au (∥ b)", "relative_intensity": 58, "raman_active": false, "kinetic_energy": "O 99%", "motion": "stretches Bi–O"}, {"frequency_cm-1": 340, "symmetry": "Bg", "relative_intensity": null, "raman_active": true, "kinetic_energy": "O 99%", "motion": "stretches Bi–O"}, {"frequency_cm-1": 362, "symmetry": "Bu (⊥ b)", "relative_intensity": 22, "raman_active": false, "kinetic_energy": "O 95%", "motion": "stretches Bi–O"}, {"frequency_cm-1": 376, "symmetry": "Ag", "relative_intensity": null, "raman_active": true, "kinetic_energy": "O 96%"}, {"frequency_cm-1": 390, "symmetry": "Ag", "relative_intensity": null, "raman_active": true, "kinetic_energy": "O 95%", "motion": "stretches Bi–O"}, {"frequency_cm-1": 410, "symmetry": "Bu (⊥ b)", "relative_intensity": 12, "raman_active": false, "kinetic_energy": "O 95%", "motion": "stretches Bi–O"}, {"frequency_cm-1": 413, "symmetry": "Ag", "relative_intensity": null, "raman_active": true, "kinetic_energy": "O 97%", "motion": "stretches Bi–O"}, {"frequency_cm-1": 433, "symmetry": "Bu (⊥ b)", "relative_intensity": 45, "raman_active": false, "kinetic_energy": "O 96%", "motion": "stretches Bi–O"}, {"frequency_cm-1": 454, "symmetry": "Ag", "relative_intensity": null, "raman_active": true, "kinetic_energy": "O 97%", "motion": "stretches Bi–O"}, {"frequency_cm-1": 455, "symmetry": "Bu (⊥ b)", "relative_intensity": 18, "raman_active": false, "kinetic_energy": "O 96%", "motion": "stretches Bi–O"}, {"frequency_cm-1": 500, "symmetry": "Ag", "relative_intensity": null, "raman_active": true, "kinetic_energy": "O 97%", "motion": "stretches Bi–O"}, {"frequency_cm-1": 500, "symmetry": "Bu (⊥ b)", "relative_intensity": 39, "raman_active": false, "kinetic_energy": "O 97%", "motion": "stretches Bi–O"}, {"frequency_cm-1": 525, "symmetry": "Bg", "relative_intensity": null, "raman_active": true, "kinetic_energy": "O 100%", "motion": "stretches Bi–O"}, {"frequency_cm-1": 525, "symmetry": "Au (∥ b)", "relative_intensity": 1, "raman_active": false, "kinetic_energy": "O 100%", "motion": "stretches Bi–O"}, {"frequency_cm-1": 527, "symmetry": "Bu (⊥ b)", "relative_intensity": 37, "raman_active": false, "kinetic_energy": "O 97%", "motion": "stretches Bi–O"}, {"frequency_cm-1": 531, "symmetry": "Bu (⊥ b)", "relative_intensity": 34, "raman_active": false, "kinetic_energy": "O 96%", "motion": "stretches Bi–O"}, {"frequency_cm-1": 552, "symmetry": "Ag", "relative_intensity": null, "raman_active": true, "kinetic_energy": "O 95%", "motion": "stretches Bi–O"}, {"frequency_cm-1": 552, "symmetry": "Bu (⊥ b)", "relative_intensity": 15, "raman_active": false, "kinetic_energy": "O 96%", "motion": "stretches Bi–O"}, {"frequency_cm-1": 557, "symmetry": "Bg", "relative_intensity": null, "raman_active": true, "kinetic_energy": "O 100%", "motion": "stretches Bi–O"}, {"frequency_cm-1": 558, "symmetry": "Au (∥ b)", "relative_intensity": 0, "raman_active": false, "kinetic_energy": "O 100%", "motion": "stretches Bi–O"}, {"frequency_cm-1": 558, "symmetry": "Ag", "relative_intensity": null, "raman_active": true, "kinetic_energy": "O 97%", "motion": "stretches Bi–O"}, {"frequency_cm-1": 565, "symmetry": "Ag", "relative_intensity": null, "raman_active": true, "kinetic_energy": "O 95%", "motion": "stretches Bi–O"}, {"frequency_cm-1": 620, "symmetry": "Ag", "relative_intensity": null, "raman_active": true, "kinetic_energy": "O 96%", "motion": "stretches Bi–O"}, {"frequency_cm-1": 623, "symmetry": "Bu (⊥ b)", "relative_intensity": 0, "raman_active": false, "kinetic_energy": "O 96%", "motion": "stretches Bi–O"}]}}, "structure": {"cell": {"a": 18.27, "b": 4.237, "c": 13.215, "beta": 107.83}, "sites": [["Bi", "4i", 0.0271, 0, 0.3598], ["Bi", "4i", 0.0986, 0, 0.1237], ["Bi", "4i", 0.2433, 0, 0.8707], ["Bi", "4i", 0.2952, 0, 0.6334], ["Bi", "4i", 0.3793, 0, 0.4125], ["O", "4i", 0.0914, 0, 0.5222], ["O", "4i", 0.1217, 0, 0.2939], ["O", "4i", 0.1991, 0, 0.7067], ["O", "4i", 0.2135, 0, 0.1205], ["O", "4i", 0.2714, 0, 0.4373], ["O", "4i", 0.3549, 0, 0.8349], ["O", "4i", 0.4352, 0, 0.5907], ["I", "4i", 0.4243, 0, 0.1233]], "relaxed_in": "r²SCAN+rVV10", "starting_structure": "a calculated one from the Materials Project"}, "ground_state": {"method": "r²SCAN+rVV10", "program": "dft", "energy_above_hull_meV_per_atom": 12, "magnetic_order": "none"}, "notes_on_the_results": {"notes": ["The second strongest line, at 160 cm⁻¹, is 89% as strong as the strongest, so a small error could make them change places. No line or strength counts as a value, since the structure is unstable.", "The Born charges, as means over directions and each element's atoms, are 4.26 for Bi, −2.78 for O and −1.85 for I. A line's dipole needn't follow from the mean Born charges, since their principal values run from 3.09 to 5.32 for Bi and from −4.37 to −1.22 for O.", "An imaginary frequency means that in r²SCAN+rVV10 the crystal would distort along that vibration. Moving the atoms along the vibration at 35i cm⁻¹ would lower the space group to P-1.", "The remaining notes are on the crystal's structure and ground state.", "The crystal lies 12 meV per atom above another structure of this formula, a measured one (COD 8104133) in space group Ibca.", "The ground state's band edges weren't searched for again with spin–orbit coupling, so its gap with that may be too wide."]}, "run_times": {"this_property": ["r²SCAN+rVV10 finite-difference Γ-point phonons with their ground state (26 atoms, 24 k-points): 17 min on 16 vCPUs (Intel Xeon).", "r²SCAN DFPT permittivity and Born charges with their ground state (26 atoms, 24 k-points, further k-points of its own for the field's response): 3.9 min on 16 vCPUs (Intel Xeon).", "Together these used 5.5 vCPU-hours."]}}